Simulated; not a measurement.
{"formula": "BaCa(CO3)2", "space_group": "P2_1/m", "property": "point defect", "of": {"defect": "K on Ba's site"}, "method": {"name": "r²SCAN supercell at one k-point, searched from several starting structures in PBEsol, relaxed in VASP, given its energies by single points in our DFT code, corrected for its size, and set against HSE06's band edges", "program": "VASP 6.6.1 for the supercells' structures, with our DFT code for their energies, our DFT code for the band edges and the permittivity, and pydefect 0.10.1 for the correction", "known_error": "Twenty-four acceptors' levels were 0.26 eV from measured ones on average, and mostly too deep, and localised holes were up to 0.8 eV too deep; formation energies were 0.5 eV off for Schottky and Frenkel pairs, nearly all in halides, and a like calculation of neutral oxygen vacancies was 0.8 eV off. All those tests but the oxygen vacancies' had VASP's energies for the supercells, and not our DFT code's. The cells weren't relaxed again in our DFT code, which would usually change the energies only slightly. A capture's relaxation and emission peak are more sensitive to that."}, "notes": ["Charges from +1 to −1 were calculated, in a supercell of 80 atoms whose images lie 10.3 Å apart. There, at one mean-value k-point, away from Γ, VASP relaxed six defect structures with PBEsol, and then, with r²SCAN, the best at each charge that the defect held. A relaxation stops, often at its first step in the second functional, once it is predicted to gain under 4 meV more in the first or 8 meV in the second, and that gain is counted. One that runs out of steps may have up to 50 meV left. The size correction (after Kumagai and Oba) uses a static permittivity of 7.4 to 9.6 by axis.", "The remaining notes are on the crystal's structure and ground state.", "The gap in r²SCAN is typically 20 to 30% too narrow, by our tests."], "caution": "Some of these results are doubtful; see the notes after them.", "structure": {"cell": {"a": 6.541, "b": 5.249, "c": 8.094, "beta": 106.21}, "sites": [["Ba", "2e", 0.2102, 0.25, 0.3518], ["Ca", "2e", 0.3038, 0.25, 0.8767], ["C", "2e", 0.7478, 0.25, 0.399], ["C", "2e", 0.7531, 0.25, 0.8854], ["O", "2e", 0.64, 0.25, 0.5085], ["O", "2e", 0.9374, 0.25, 0.8638], ["O", "4f", 0.1923, 0.5382, 0.6538], ["O", "4f", 0.3475, 0.5394, 0.1064]], "relaxed_in": "r²SCAN", "starting_structure": "a measured one from the Crystallography Open Database"}, "values": {"host_band_gap_eV": 6.72, "stable_charges": [0, -1], "further_charges_may_be_stable": true, "transition_levels": [{"charges": "0/-1", "above_valence_band_eV": 1.5, "below_conduction_band_eV": 5.23, "kind": "hole localised at the defect"}], "formation_energy_with_fermi_level_at_valence_band_top_eV": {"0": 0.75, "-1": 2.24}, "formation_energy_with_fermi_level_in_mid_gap_eV": -1.12, "growth_for_these_energies": {"favours_the_defect": "most", "chemical_potentials_from_elements_at_0_K_eV": {"K": -3.26, "Ba": -7.03}, "in_equilibrium_with": ["O₂ gas at 1000 K and 1 bar", "solid CaCO₃ from the Materials Project", "solid K₂C₂O₅ from our own calculations"]}, "unpaired_electrons": {"0": 1, "-1": 0}, "capture_of_a_carrier": {"charge_before": 0, "captures": "electron", "zero_phonon_line_eV": 5.23, "relaxation_energy_eV": 1.2, "mean_phonon_energy_meV": 84, "huang_rhys_factor": null, "classical_barrier_to_nonradiative_capture_eV": 3.37, "emission_peak_if_radiative_eV": 4.03, "emission_width_at_300_K_eV": 0.78}}, "ground_state": {"method": "r²SCAN", "program": "our DFT code", "energy_above_hull_meV_per_atom": 0, "magnetic_order": "none"}, "notes_on_the_results": {"notes": ["Aligned by the mean electrostatic potential, HSE06's valence-band top lies 0.87 eV below r²SCAN's, and its conduction-band bottom 0.47 eV above r²SCAN's, whose gap is 5.38 eV with the supercell's settings. Unless it is said below, a deep level stays put while those edges move, so its depth changes by that edge's shift.", "The formation energies and levels are from single points in our DFT code with r²SCAN, at the same k-point, on the structures that VASP relaxed: the perfect cell's and the defect's at charges of 0 and −1, and also as the trapped hole distorts it. The elements' energies are our DFT code's too, as the chemical potentials are. The structures, the spins, the orbitals that decide which states count and the relaxation that follows a capture are VASP's. So are r²SCAN's own gap and band edges above, and the energy by which the perfect crystal traps a carrier, which therefore compares only roughly with the energies here.", "At the level (0/−1) the hole is localised on a single O (one with 2 Ba, 1 C and 1 K neighbours). Its energy is taken from the orbital that it empties, in the distorted cell with that orbital filled, since r²SCAN would spread it out, and moves with the valence-band top from r²SCAN to HSE06. It isn't known whether the defect can turn positive, since no starting structure put a second hole into the first one's distortion.", "At a charge of −1, it has 11 O at 2.81 to 3.30 Å and 6 C at 3.19 to 3.41 Å, where Ba had 11 O at 2.74 to 3.15 Å and 6 C at 3.15 to 3.43 Å. At a charge of 0 the defect has the localised hole. 56% of its orbital is on one O, with 40% in all on two more O nearby. The first O's bond to C, of 1.28 Å, hardly changes, its 2 bonds to Ba, of 2.71 to 2.90 Å, lengthen by between 0.12 and 0.35 Å, and its bond to K, of 2.95 Å, lengthens by 0.09 Å.", "At a charge of 0 the defect can capture an electron from the conduction-band bottom, which frees 5.23 eV. The atoms then move, by 4.5 amu^½ Å in mass-weighted distance, and give 1.20 eV to phonons, so the emission peaks at 4.03 eV. Of that relaxation, 0.44 eV is the correction for the cell's size, mostly for the ions' polarisation beyond it. The motion and its forces are only those within the cell. By the forces that set off that motion, the phonons' mean energy is 84 meV, and so the Huang–Rhys factor is 14. That makes the band 0.75 eV wide at half its height in the cold, and 0.78 eV at 300 K. The two states' parabolas cross 3.4 eV up, which is the classical barrier to capture without light. Any error in HSE06's gap passes into these energies. Stiff modes rule the phonons' mean energy, and far softer ones the atoms' motion, so that Huang–Rhys factor can't be trusted. The electron is taken from its band's edge, though by this method it first traps itself in this crystal, by 1.86 eV, which would lower the zero-phonon line by as much. In our tests in GaN, this method's emission peaks were 0.15 to 0.9 eV too low.", "By this method a hole also traps itself in the perfect crystal, by 0.83 eV, so no more than the rest of its depth binds it to the defect.", "O₂ is taken as no richer than at 1000 K and 1 bar, and all else is at 0 K. With the Fermi level less than 4.48 eV below the conduction-band bottom its energy is below zero, so it would form until it had pushed the Fermi level back.", "Only the nearest neighbours are listed, so longer bonds may be left out. HSE06 often makes so wide a gap too narrow, by a few tenths of an eV or, in the widest, by over 2 eV, so levels may lie further from one edge or both than is given, and one just inside the true gap may be missed. The edges' error also passes into the formation energies of charged states, and of those with a shallow or localised carrier."]}, "run_times": {"this_property": ["Our DFT code, r²SCAN single point, 5 runs: from 9 s (20 atoms, 36 k-points) to 62 s (80 atoms, 1 k-point, spin-polarised) on 4 vCPUs, summing to 2.6 min.", "Our DFT code, HSE06 single point with band energies (20 atoms, 24 k-points, bands at 2 k-points): 53 s on 16 vCPUs (AMD EPYC).", "Our DFT code, r²SCAN single point with band energies, 2 runs (20 atoms, 72 k-points): 15 s (bands at 4 k-points) and 24 s (bands at 14 k-points) on 4 vCPUs.", "Our DFT code, r²SCAN DFPT Γ-point phonons, permittivity and Born charges with their ground state (20 atoms, 36 k-points, further k-points of its own for the field's response): 36 s on 16 vCPUs (AMD EPYC).", "pydefect, finite-size charge corrections, 15 runs: 2 to 3 s each on 4 vCPUs, summing to 34 s.", "Its runs, timed or not, include those on the perfect crystal, and any on an element, but not those behind its hull of competing phases."]}}